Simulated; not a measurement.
{"formula": "Y4CPSe2", "space_group": "P2/m", "property": "relaxed structure and formation energy", "method": {"name": "r²SCAN", "program": "dft", "known_error": "On compounds other than oxides and halides in our tests, it missed measured formation enthalpies by 0.06 eV per atom and volumes by 1.6% on average. Its competing phases and elements may have used any of our builds. Put on one zero, their energies agreed within 0.13 meV per atom in nine of ten, but about one magnetic run in fifty ended in another state."}, "notes": ["A learned potential took the relaxation's first steps, and DFT finished it. No distortion of lower symmetry was looked for, except any that an order of spins or orbitals brings, so the crystal may be unstable against one.", "The hull is built from a list of measured and predicted phases of these elements, in the same method. Most of those were relaxed by a learned potential and then loosely by DFT, which in a few left the potential's cell as it was.", "In our tests the cohesive energies of 22 transition metals missed by 0.4 eV per atom on average, and a compound carries its elements' errors in proportion.", "The states at the Fermi level are averaged over about 0.1 eV.", "A label such as Y1 counts that element's sites, in the structure's order.", "Our list of phases has no other structure of this formula, so none was compared."], "structure": {"cell": {"a": 6.81, "b": 3.895, "c": 6.965, "beta": 108.73}, "sites": [["Y", "2m", 0.2397, 0, 0.7814], ["Y", "2n", 0.2205, 0.5, 0.2114], ["C", "1a", 0, 0, 0], ["P", "1e", 0.5, 0.5, 0], ["Se", "1f", 0, 0.5, 0.5], ["Se", "1g", 0.5, 0, 0.5]], "relaxed_in": "r²SCAN", "before_relaxation": {"source": "a calculated one from the Alexandria database", "space_group": "P2/m", "cell": {"a": 6.82, "b": 3.9, "c": 6.988, "beta": 108.7}, "sites": [["Y", "2m", 0.2397, 0, 0.7815], ["Y", "2n", 0.2204, 0.5, 0.211], ["C", "1a", 0, 0, 0], ["P", "1e", 0.5, 0.5, 0], ["Se", "1f", 0, 0.5, 0.5], ["Se", "1g", 0.5, 0, 0.5]]}}, "values": {"formation_energy_eV_per_atom": -1.712, "energy_above_hull_meV_per_atom": 17, "cohesive_energy_eV_per_atom": 5.78, "band_gap_eV": 0.0, "states_at_fermi_level_per_eV_per_atom": 0.23, "unenhanced_sommerfeld_coefficient_mJ_per_K2_per_mol_of_atoms": 0.55, "density_g_per_cm3": 5.28, "volume_Å3_per_atom": 21.87, "magnetic_order": "none", "dimensions_of_bonding": 3, "is_polar": false, "nearest_neighbours_Å": {"Y–C": 2.56, "Y–P": 2.74, "Y–Se": 2.87}, "neighbours": {"Y1": "1 C at 2.56 Å, 2 P at 2.74 Å, 3 Se (2 at 2.87 and 1 at 3.04 Å) and 4 Y (2 at 3.61 and 2 at 3.70 Å) [YCP₂Se₃ octahedron, angles 83 to 95°]", "Y2": "2 C at 2.61 Å, 1 P at 2.76 Å, 3 Se (1 at 2.87 and 2 at 3.00 Å) and 5 Y (1 at 3.47, 2 at 3.61 and 2 at 3.70 Å) [YC₂PSe₃ octahedron, angles 81 to 97°]", "C": "6 Y (2 at 2.56 and 4 at 2.61 Å)", "P": "6 Y (4 at 2.74 and 2 at 2.76 Å)", "Se1": "6 Y at 2.87 Å", "Se2": "6 Y (4 at 3.00 and 2 at 3.04 Å)"}, "lowest_mixture_of_other_formulas": [{"formula": "Y2CSe", "space_group": "R-3m", "share_of_atoms": 0.5, "formation_energy_eV_per_atom": -1.41, "structure_is_from": "Alexandria"}, {"formula": "Y2PSe", "space_group": "R-3m", "share_of_atoms": 0.5, "formation_energy_eV_per_atom": -2.048, "structure_is_by_analogy": true}], "energy_above_that_mixture_meV_per_atom": 17}, "notes_on_the_results": {"notes": ["Through its 1 C, 2 P and 3 Se, Y1 shares edges with 12 Y, and corners with 6 Y (Y–C/P/Se–Y 180°). Through its 2 C, 1 P and 3 Se, Y2 shares edges with 12 Y, and corners with 6 Y (Y–C/P/Se–Y 180°).", "The formation energy is relative to hcp Y (ferromagnetic in r²SCAN, unlike the real metal; the moments lower that metal by about 40 meV per Y atom), graphite, black P (measured enthalpies usually start from red P or else from white P, which lies higher) and trigonal Se.", "No lower state came from starting with parallel spins."]}, "run_times": {"relaxation_and_ground_state": ["The learned potential PET-MAD, first guess at the structure, which DFT may not use (8 atoms): 9 s on 4 vCPUs (AMD EPYC).", "r²SCAN single point, 2 runs (8 atoms): 10 s (225 k-points, light settings) and 11 s (54 k-points, spin-polarised) on 4 vCPUs (AMD EPYC).", "r²SCAN single point, 3 runs (8 atoms): from 8 s to 11 s (both of those: 225 k-points, spin-polarised, light settings) on 16 vCPUs (AMD EPYC), summing to 28 s.", "r²SCAN relaxation (8 atoms, 240 k-points, 5 steps): 10 s on 16 vCPUs (AMD EPYC).", "r²SCAN single point with band energies (8 atoms, 250 k-points, bands at 354 k-points): 12 s on 16 vCPUs (AMD EPYC).", "Together these used 15 vCPU-minutes."]}}